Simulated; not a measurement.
{"formula": "TlCr(SO4)2", "space_group": "C2/m", "property": "altermagnetism and spin splitting", "method": {"name": "r²SCAN+U (U = 1 eV on Cr)", "program": "dft", "known_error": "Its classing of a given order agreed with a second analysis for all 137 antiferromagnets in our tests, so it is as sure as the calculated order and structure."}, "notes": ["These values belong to the calculated collinear order, which may well not be the real one, and another order would have others.", "In the calculated order, spins are opposed in half of the Cr–Cr pairs at 4.80 Å and in all at 5.16 Å. The real crystal's pattern can be another.", "The values leave out spin–orbit coupling.", "The remaining notes are on the crystal's structure and ground state.", "In our tests on oxides, the gap in r²SCAN with a U missed measured ones by 0.5 eV on average, and was about as often too wide as too narrow.", "r²SCAN+U can choose the wrong magnetic order, or give one to a crystal that really has none."], "structure": {"cell": {"a": 8.093, "b": 5.157, "c": 8.197, "beta": 96.19}, "sites": [["Tl", "2a", 0, 0, 0], ["Cr", "2c", 0, 0, 0.5], ["S", "4i", 0.3756, 0, 0.6892], ["O", "4i", 0.2417, 0, 0.552], ["O", "4i", 0.3189, 0, 0.8509], ["O", "8j", 0.0181, 0.2661, 0.3278]], "relaxed_in": "r²SCAN+U (U = 1 eV on Cr)", "starting_structure": "a calculated one from the Alexandria database"}, "values": {"is_altermagnet": false, "largest_spin_moment_within_a_sphere_μB": 2.43}, "ground_state": {"method": "r²SCAN+U", "program": "dft", "energy_above_hull_meV_per_atom": 0, "magnetic_order": "antiferromagnetic"}, "notes_on_the_results": {"notes": ["It isn't an altermagnet, since a translation takes one spin's atoms to the other's, which makes the two spins' bands the same at every k-point. None of the orders that were searched is one."]}}